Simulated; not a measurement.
{"formula": "La2Sc2Si2O", "space_group": "I4/mmm", "property": "plasma frequency and Fermi velocity", "method": {"name": "r²SCAN", "program": "The DFT code and BoltzTraP2 26.3.1", "known_error": "In our tests on 28 metals, its plasma frequencies missed the measured ones by 13% in the median and were mostly too high, most of all in the magnets Fe and FeSn, at 1.7 and 2.6 times the measured."}, "notes": ["BoltzTraP2 interpolated the bands from 335 irreducible k-points. The sums over the Fermi surface are at 300 K, without spin–orbit coupling. The plasma frequency is Drude's, unscreened. All electrons are taken to have one mean free path λ, which isn't calculated. Correlations that make electrons heavier are left out.", "These are the figures of the magnetic order that is given, and can change much with that order.", "The remaining notes are on the crystal's structure and ground state.", "r²SCAN can give a metal moments that are too large, or that the real one lacks, and can choose the wrong order."], "values": {"plasma_frequency_eV": 2.13, "rms_fermi_velocity_1e5_m_per_s": 3.0, "resistivity_times_mean_free_path_1e-16_ohm_m2": 35.9, "lowest_plasma_frequency_eV": 1.57, "highest_plasma_frequency_eV": 2.36, "resistivity_times_mean_free_path_along_best_axis_1e-16_ohm_m2": 30.9, "resistivity_times_mean_free_path_along_worst_axis_1e-16_ohm_m2": 53.1, "spin_polarisation_of_current_percent": 34}, "structure": {"cell": {"a": 4.316, "c": 16.251}, "sites": [["La", "4e", 0, 0, 0.1736], ["Sc", "4c", 0, 0.5, 0], ["Si", "4e", 0, 0, 0.3803], ["O", "2a", 0, 0, 0]], "relaxed_in": "r²SCAN", "starting_structure": "a calculated one from the Alexandria database"}, "ground_state": {"method": "r²SCAN", "program": "dft", "energy_above_hull_meV_per_atom": 0, "magnetic_order": "ferromagnetic"}, "notes_on_the_results": {"notes": ["The plasma frequency is 2.36 eV in the ab plane and 1.57 along c, with a root mean square of 2.13.", "The resistivity times λ is 30.9 × 10⁻¹⁶ Ω m² in the ab plane and 53.1 along c, with a harmonic mean of 35.9.", "The mean plasma frequency is 1.74 eV for the majority spin and 1.22 eV for the minority spin, which add in squares. In these sums the two spins have 0.29 and 0.12 states per eV and atom, with root-mean-square velocities of 2.92 and 3.17 × 10⁵ m/s. With one relaxation time, the current's spin polarisation is 34%, in favour of the majority spin."]}, "run_times": {"this_property": ["r²SCAN single point with band energies, 5 runs (7 atoms, 576 k-points, spin-polarised): from 12 s (bands at 60 k-points) to 19 s (bands at 157 k-points) on 16 vCPUs (AMD EPYC), summing to 82 s.", "BoltzTraP2, band interpolation and Boltzmann transport, 3 runs (7 atoms): from 4 s (8 bands, 60 irreducible k-points) to 5 s (9 bands, 157 irreducible k-points) on 4 vCPUs (Intel Xeon), summing to 13 s.", "Together these used 23 vCPU-minutes."]}}